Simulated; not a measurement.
{"formula": "Pd2Pt6In", "space_group": "P4_2/mnm", "property": "optical response and colour of a metal", "method": {"name": "r²SCAN", "program": "dft", "known_error": "In our tests on 21 metals, its reflectance near 633 nm missed the measured one by 4 percentage points in the median, but by 19 to 28 in copper, TiN and AuAl₂, and in an earlier test by 38 in VN."}, "notes": ["The spectrum is that of independent particles, without local fields or spin–orbit coupling. The free electrons' damping isn't calculated, but taken as 0.1 eV. The transitions between bands are smeared by 0.1 eV, and their lifetimes, which would smooth peaks and dips, are left out.", "A reflectance is a flat surface's at normal incidence, and the colour is that of its mirror reflection in daylight. They and ε are means over polarisations. The film is free-standing and has that mean ε, and the sunlight is AM1.5G. The sphere is far smaller than the wavelength, and a value for a range is a mean over photon energy.", "The lowest plasmon is taken as the first energy at which ε₁ rises through zero with an ε₂ under 2, or under 5 if that zero is sharp."], "structure": {"cell": {"a": 8.446, "c": 3.925}, "sites": [["Pd", "4f", 0.3369, 0.3369, 0], ["Pt", "4g", 0.3288, 0.6712, 0], ["Pt", "8i", 0.0054, 0.3346, 0], ["In", "2a", 0, 0, 0]], "relaxed_in": "r²SCAN", "starting_structure": "a guess, made by putting other elements into another crystal's structure, and relaxing or resizing it with learned potentials"}, "values": {"unscreened_plasma_energy_of_free_electrons_eV": 4.62, "polarisation_of_plasmon_and_onset": "none, as they are those of the mean ε", "lowest_plasmon_eV": null, "interband_onset_eV": null, "reflectance_percent": {"450 nm": 64, "550 nm": 68, "633 nm": 72, "650 nm": 72}, "permittivity_at_633_nm": {"ε1": -16, "ε2": 20}, "interband_ε2": {"0.5 eV": 154, "0.75 eV": 79, "1 eV": 50, "1.25 eV": 35, "1.5 eV": 29, "2 eV": 19, "3 eV": 11, "5 eV": 4.9}, "plasmonic_quality_−ε1/ε2_at_633_nm": 0.82, "colour_CIELAB": {"L*": 86, "a*": 1, "b*": 4, "C*": 4}, "sunlight_absorbed_by_an_opaque_piece_percent": 26, "daylight_through_a_10_nm_film_percent": 22, "width_of_hyperbolic_range_eV": 0.0, "absorption_of_a_small_sphere_in_water_um2_per_um3": {"400 to 700 nm": 15, "700 to 1350 nm": 2.8}, "mean_interband_ε2_from_800_to_2500_nm": 60}, "ground_state": {"method": "r²SCAN", "program": "dft", "energy_above_hull_meV_per_atom": 0, "magnetic_order": "none"}, "notes_on_the_results": {"notes": ["The mean ε₁ first rises through zero at 5.76 eV, but with an ε₂ of 4.2 that is too damped to count as a plasmon. With such a loss a zero counts only if its width is under a fifth of its energy, and this one's width is 3.64 eV. The mean ε has no plasmon up to 24 eV.", "The mean ε₂ of the transitions between bands is already over 1 at 0.3 eV, the lowest energy that is looked at, so no onset is given.", "At 633 nm, depending on the polarisation, it reflects 70% across c and 76% along c, a contrast of 6 points.", "The absorption of a small sphere of it in water has no strong, clear peak between 0.5 and 5 eV, but rises to 94 μm² per μm³ by 5 eV. The sphere's plasmon needs ε₁ near −3.5 and a small ε₂."]}, "run_times": {"this_property": ["r²SCAN single point with independent-particle optics (18 atoms, 275 k-points, 325 bands, k·p interpolation between the k-points): 7.5 min on 4 vCPUs (Intel Xeon)."]}}